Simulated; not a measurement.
{"material": "amorphous Zr₃₇Y₃₃La₃₀ oxide", "family": "amorphous high-κ oxides", "design": {"base": "Zr", "second": "Y", "second_percent": 33, "third": "La", "third_percent": 30, "fourth": null, "fourth_percent": 0, "nitrogen": 0}, "nominal_atomic_percent": {"La": 11.17, "O": 62.76, "Y": 12.29, "Zr": 13.78}, "method": "One cell of this glass, which learned potentials quenched from the melt and DFT then relaxed. One cell's values scatter about the glass's. Springs kept the hot anions from pairing. So fast a quench leaves more disorder than a real glass has, and the composition may really crystallise or unmix. VASP then calculated the cells in r²SCAN+rVV10 at one k-point, without spin. A cell counts as relaxed if no force is over 0.15 eV/Å. A learned potential proposes how the ions follow a strain or a field, and directions in which it slides are pinned. That can leave one cell's modulus a fifth too high. The moduli are Voigt's averages, an upper bound. Neighbours are counted within 1.32 times the cation's usual distance to its three nearest anions, and their means are over the cations. The mean bond length averages each kind of bond's median. The formation energy is from the elements' crystals and molecules, whose runs had their own cutoff and k-meshes, with no correction. The electrons' responses are plain r²SCAN's. The spectrum is of independent electrons on a finer mesh, with the empty bands raised by HSE06's shift. Tauc's line is fitted where α is 30,000 to 200,000 per cm, and no gap is given where it ends well below the cells' lowest transitions. The index is at 633 nm, from ε∞ in a finite field, with that spectrum's dispersion.", "check_against_measurements": {"summary": "Against measurements on dense films and bulk glasses of oxides and oxynitrides, this method's mean error, and its root-mean-square error in a change, were: density 1% low and 5% (45 cases); Young's modulus 18% low and 21% (29 cases); index 1% high and 3% (34 cases); dielectric constant κ 3% low and 37% (76 cases); Tauc gap 13% low and 23% (31 cases, and 1 with no value). Over amorphous materials of all sorts, they were 1% high and 2% for 50 bond lengths, and 1% high and 13% for 53 coordination numbers. No formation energy or thermal conductivity was compared.", "properties": {"density": {"bar": "met", "least_change_taken_as_resolved": "12%"}, "Young's modulus": {"bar": "missed, with an error in a change of 21% (23% among films), against a bar of 11% and 64% for predicting no change", "least_change_taken_as_resolved": "26%"}, "refractive index": {"bar": "missed, with an error in a change of 4.1% among films, against a bar of 3.5% and 19% for predicting no change", "least_change_taken_as_resolved": "7%"}, "dielectric constant κ": {"bar": "missed, with an error in a change of 37% (45% among films), against a bar of 15% and 90% for predicting no change", "least_change_taken_as_resolved": "57%"}, "Tauc gap": {"bar": "missed, with an error in a change of 23%, against a bar of 9% and 39% for predicting no change", "least_change_taken_as_resolved": "26%"}, "mean bond length": {"bar": "missed, with an error in a change of 2.7% among films, against a bar of 2% and 22% for predicting no change", "least_change_taken_as_resolved": "4%"}, "mean coordination number": {"bar": "missed, with an error in a change of 13% (15% among films), against a bar of 10% and 69% for predicting no change", "least_change_taken_as_resolved": "17%"}}}, "known_limit": "In the comparison with measurements, five of nine films with much La or Zr had a calculated κ of 1.6 to 1.8 times the measured one, though two of LaLuO₃ had a third too little. So a rise in κ that comes from adding either may not be real.", "atoms_in_the_cell": {"La": 11, "O": 64, "Y": 13, "Zr": 14}, "density_g_per_cm3": 5.554, "youngs_modulus_gpa": 104.148, "mean_coordination": 6.474, "mean_bond_length_angstrom": 2.292, "formation_energy_ev_per_atom": -3.712, "static_dielectric_constant": 21.53, "refractive_index": 2.073, "tauc_gap_ev": 5.071, "bulk_modulus_gpa": 107.373, "shear_modulus_gpa": 38.909, "electronic_dielectric_constant": 4.161, "hse06_gap_between_levels_at_gamma_ev": 4.8, "failures": [], "structure_from_the_learned_potential": {"cubic_cell_side_angstrom": 11.438, "positions_angstrom": {"La": [[7.642, 3.479, 1.999], [3.191, 10.172, 5.89], [2.259, 2.896, 4.738], [9.816, 6.136, 0.82], [7.311, 8.74, 10.983], [11.297, 1.924, 7.34], [3.835, 7.817, 0.845], [0.974, 10.901, 10.34], [9.782, 3.818, 9.675], [2.672, 0.059, 2.127], [10.867, 2.103, 1.608]], "O": [[9.405, 2.852, 3.397], [3.621, 0.999, 5.741], [7.472, 7.485, 6.896], [3.796, 3.969, 10.318], [10.732, 10.994, 8.621], [9.509, 6.339, 5.602], [11.393, 7.31, 7.641], [7.433, 3.358, 9.874], [2.733, 5.057, 5.86], [2.28, 7.74, 2.735], [11.437, 4.509, 2.294], [0.287, 11.192, 1.149], [9.568, 3.858, 0.515], [1.44, 9.169, 8.906], [8.634, 5.532, 2.715], [5.101, 8.504, 10.31], [4.428, 10.437, 7.923], [4.673, 7.116, 3.319], [2.661, 2.937, 7.818], [1.769, 6.289, 0.306], [5.177, 5.777, 6.169], [9.603, 9.278, 6.932], [10.223, 6.258, 9.952], [3.188, 0.903, 9.618], [5.373, 3.428, 7.915], [6.327, 11.115, 0.06], [5.829, 2.77, 0.517], [0.84, 1.385, 3.487], [1.503, 10.206, 3.705], [0.67, 6.175, 4.489], [6.06, 8.732, 1.765], [10.98, 4.577, 7.826], [8.461, 1.352, 0.664], [4.964, 5.616, 0.851], [0.783, 11.205, 6.269], [6.679, 1.365, 6.051], [7.999, 4.864, 7.849], [10.564, 9.316, 4.015], [0.317, 2.252, 9.682], [6.467, 1.013, 8.878], [4.585, 3.276, 4.937], [3.045, 10.129, 0.213], [2.119, 2.302, 0.538], [0.263, 3.663, 5.584], [4.957, 8.709, 5.766], [3.921, 1.898, 2.798], [4.995, 6.21, 8.766], [8.899, 9.401, 1.239], [4.552, 10.766, 3.758], [8.231, 3.447, 5.677], [7.133, 7.419, 4.169], [7.357, 9.538, 8.854], [11.199, 7.472, 2.267], [9.067, 1.903, 8.168], [9.766, 0.614, 5.826], [6.94, 1.467, 3.273], [2.105, 5.786, 8.32], [11.384, 8.8, 11.209], [1.465, 8.545, 5.963], [7.394, 10.095, 4.138], [9.634, 0.29, 3.124], [2.895, 4.66, 2.953], [7.5, 6.379, 0.052], [6.143, 4.805, 3.554]], "Y": [[3.872, 3.564, 1.192], [7.31, 5.613, 5.59], [5.89, 5.001, 10.339], [0.873, 7.121, 9.741], [4.462, 1.382, 7.735], [5.679, 8.228, 7.825], [8.597, 11.057, 7.893], [6.614, 6.52, 2.202], [4.6, 10.592, 10.115], [8.734, 8.513, 5.068], [9.3, 6.673, 7.839], [10.253, 4.768, 4.207], [7.699, 11.067, 2.102]], "Zr": [[0.881, 8.183, 4.097], [0.142, 9.45, 7.369], [5.691, 8.956, 3.913], [8.412, 1.636, 4.749], [7.341, 2.941, 7.649], [1.409, 5.898, 2.238], [0.837, 5.589, 6.685], [11.243, 11.313, 4.364], [4.372, 5.389, 4.361], [2.327, 2.686, 9.913], [5.151, 1.426, 4.372], [3.907, 4.897, 7.646], [6.928, 1.555, 10.814], [10.821, 9.399, 1.539]]}}, "structure_relaxed_by_dft": {"cubic_cell_side_angstrom": 11.423, "positions_angstrom": {"La": [[7.637, 3.476, 1.992], [3.177, 10.158, 5.87], [2.265, 2.899, 4.727], [9.809, 6.14, 0.828], [7.295, 8.724, 10.955], [11.301, 1.926, 7.328], [3.826, 7.813, 0.843], [0.977, 10.896, 10.328], [9.759, 3.818, 9.656], [2.67, 0.079, 2.123], [10.867, 2.107, 1.589]], "O": [[9.395, 2.835, 3.385], [3.588, 1.01, 5.72], [7.461, 7.483, 6.876], [3.784, 3.968, 10.301], [10.725, 10.97, 8.615], [9.504, 6.335, 5.597], [11.386, 7.304, 7.645], [7.424, 3.347, 9.845], [2.737, 5.065, 5.85], [2.278, 7.718, 2.727], [11.421, 4.496, 2.304], [0.278, 11.181, 1.146], [9.558, 3.86, 0.517], [1.459, 9.159, 8.899], [8.621, 5.529, 2.738], [5.079, 8.492, 10.295], [4.412, 10.441, 7.891], [4.671, 7.121, 3.309], [2.626, 2.927, 7.806], [1.774, 6.257, 0.305], [5.18, 5.784, 6.165], [9.595, 9.242, 6.944], [10.214, 6.257, 9.945], [3.161, 0.896, 9.603], [5.36, 3.425, 7.912], [6.322, 11.098, 0.058], [5.829, 2.778, 0.5], [0.839, 1.38, 3.495], [1.501, 10.183, 3.7], [0.672, 6.156, 4.493], [6.061, 8.739, 1.764], [10.955, 4.59, 7.822], [8.458, 1.341, 0.662], [4.958, 5.612, 0.849], [0.789, 11.181, 6.265], [6.668, 1.362, 6.036], [7.987, 4.864, 7.833], [10.547, 9.3, 4.007], [0.297, 2.247, 9.689], [6.43, 1.007, 8.868], [4.591, 3.276, 4.954], [3.045, 10.129, 0.221], [2.115, 2.285, 0.541], [0.264, 3.643, 5.599], [4.935, 8.686, 5.749], [3.933, 1.916, 2.787], [5.008, 6.199, 8.752], [8.886, 9.377, 1.219], [4.559, 10.762, 3.753], [8.219, 3.441, 5.651], [7.128, 7.415, 4.165], [7.343, 9.531, 8.834], [11.192, 7.456, 2.274], [9.042, 1.894, 8.163], [9.752, 0.595, 5.823], [6.921, 1.465, 3.254], [2.109, 5.783, 8.31], [11.371, 8.759, 11.207], [1.468, 8.513, 5.959], [7.389, 10.096, 4.147], [9.607, 0.275, 3.13], [2.904, 4.654, 2.954], [7.492, 6.372, 0.054], [6.127, 4.795, 3.536]], "Y": [[3.871, 3.57, 1.186], [7.309, 5.607, 5.581], [5.883, 4.985, 10.323], [0.884, 7.111, 9.73], [4.434, 1.383, 7.717], [5.657, 8.209, 7.8], [8.603, 11.044, 7.878], [6.611, 6.521, 2.2], [4.6, 10.585, 10.085], [8.718, 8.51, 5.073], [9.288, 6.682, 7.833], [10.233, 4.74, 4.215], [7.664, 11.04, 2.087]], "Zr": [[0.88, 8.168, 4.087], [0.154, 9.431, 7.369], [5.683, 8.946, 3.909], [8.394, 1.615, 4.728], [7.326, 2.937, 7.624], [1.412, 5.877, 2.239], [0.835, 5.583, 6.671], [11.222, 11.294, 4.362], [4.37, 5.389, 4.365], [2.309, 2.687, 9.902], [5.143, 1.418, 4.369], [3.903, 4.897, 7.637], [6.927, 1.55, 10.79], [10.807, 9.391, 1.544]]}}, "run_times": ["melt and quench on the learned potential PET-MAD-S 1.6 (with VASP's single points, to correct its pressure), 6 runs (102 atoms): 6,459 to 11,105 s each on 4 vCPUs (AMD EPYC).", "r²SCAN+rVV10 relaxation in VASP, 6 runs (102 atoms): 510 to 1,519 s each on 16 vCPUs (AMD EPYC, Intel Xeon).", "r²SCAN response to a field in VASP, 4 runs (102 atoms): 1,687 to 3,052 s each on 16 vCPUs (AMD EPYC, Intel Xeon).", "r²SCAN+rVV10 force constants in VASP, 4 runs (102 atoms): 654 to 1,166 s each on 16 vCPUs (AMD EPYC, Intel Xeon).", "r²SCAN+rVV10 elastic constants in VASP, 6 runs (102 atoms): 1,091 to 1,703 s each on 16 vCPUs (AMD EPYC, Intel Xeon).", "HSE06 levels in VASP, 4 runs (102 atoms): 421 to 681 s each on 16 vCPUs (AMD EPYC, Intel Xeon).", "r²SCAN optical spectrum in VASP, 4 runs (102 atoms): 972 to 1,238 s each on 16 vCPUs (AMD EPYC)."]}